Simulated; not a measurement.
{"formula": "Be2(BO3)F", "space_group": "R-3c", "property": "band gap under pressure", "method": {"name": "r²SCAN, from cells of slightly less and more volume with the shape and atoms relaxed, at 0 K", "program": "dft", "known_error": "In our tests of r²SCAN on nine mostly stiff crystals without moments, the gap's dE/d ln V was on average 1.0 eV from the measured one and its dE/dP 7 meV per GPa, though a soft crystal's error per GPa can be many times that."}, "notes": ["The remaining notes are on the crystal's structure and ground state.", "The gap in r²SCAN is typically 20 to 30% too narrow, by our tests."], "values": {"gap_slope_with_pressure_meV_per_GPa": 18.1, "gap_slope_with_log_volume_eV": -2.19, "least_direct_gap_slope_with_log_volume_eV": -2.19, "hydrostatic_bulk_modulus_GPa": 121}, "structure": {"cell": {"a": 4.438, "c": 24.951}, "sites": [["Be", "12c", 0, 0, 0.0629], ["B", "6a", 0, 0, 0.25], ["O", "18e", 0.3087, 0, 0.25], ["F", "6b", 0, 0, 0]], "relaxed_in": "r²SCAN", "starting_structure": "a measured one from the Crystallography Open Database"}, "ground_state": {"method": "r²SCAN", "program": "dft", "energy_above_hull_meV_per_atom": 0, "band_gap_eV": 6.87, "magnetic_order": "none"}, "notes_on_the_results": {"notes": ["With 2% less and more volume (steps of 0.02 in ln V), and the shape and atoms relaxed, the pressure changes by +2.51 and −2.33 GPa, which is a bulk modulus of 121 GPa. Each 1% of volume changes a by 0.19% and c by 0.62%.", "The r²SCAN gap changes by +43 meV when squeezed and by −45 meV when stretched, so dE/d ln V is −2.19 eV and dE/dP is 18.1 meV per GPa.", "The gap stays direct, so the least direct gap has nearly the same slope."]}, "run_times": {"this_property": ["r²SCAN relaxation in a fixed cell, 5 runs (14 atoms, 338 k-points): from 5 s (1 step) to 10 s (2 steps) on 16 vCPUs (AMD EPYC), summing to 36 s.", "r²SCAN single point with band energies, 3 runs (14 atoms, 64 k-points, bands at 39 k-points): 7 to 8 s each on 4 vCPUs (AMD EPYC), summing to 22 s.", "Together these used 11 vCPU-minutes."]}}